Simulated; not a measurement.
{"formula": "Ce5Zr2O12", "space_group": "C2/m", "property": "relaxed structure and formation energy", "method": {"name": "r²SCAN+U (U = 1 eV on Ce)", "program": "dft", "known_error": "On oxides and halides of Ce and uranium in our tests, it missed measured formation enthalpies by 0.04 eV per atom on average."}, "notes": ["A learned potential took the relaxation's first steps, and DFT finished it. No distortion of lower symmetry was looked for, except any that an order of spins or orbitals brings, so the crystal may be unstable against one.", "The hull is built from a list of measured and predicted phases of these elements, in the same method. Most of those were relaxed by a learned potential and then loosely by DFT, which in a few left the potential's cell as it was.", "The energies of the metals with a U, and of O₂, F₂ and Cl₂, each have a shift that is fitted to measured formation enthalpies.", "The states at the Fermi level are averaged over about 0.1 eV.", "A label such as Ce1 counts that element's sites, in the structure's order.", "The formation energy is relative to Ce's fitted energy, ω-Zr (not its usual form) and O₂'s fitted energy.", "Our list of phases has no other structure of this formula, so none was compared.", "r²SCAN+U can choose the wrong magnetic order, or give one to a crystal that really has none."], "caution": "Some of these results are doubtful; see the notes after them.", "structure": {"cell": {"a": 12.896, "b": 6.223, "c": 7.566, "beta": 106.95}, "sites": [["Ce", "2a", 0, 0, 0], ["Ce", "4i", 0.3036, 0, 0.1402], ["Ce", "4i", 0.3039, 0, 0.6641], ["Zr", "4h", 0, 0.2437, 0.5], ["O", "4i", 0.002, 0, 0.316], ["O", "4i", 0.4981, 0, 0.6865], ["O", "8j", 0.1557, 0.2487, 0.0726], ["O", "8j", 0.1675, 0.2718, 0.5882]], "relaxed_in": "r²SCAN+U (U = 1 eV on Ce)", "before_relaxation": {"source": "a calculated one from the Alexandria database", "space_group": "C2/m", "cell": {"a": 12.906, "b": 6.236, "c": 7.569, "beta": 106.83}, "sites": [["Ce", "2a", 0, 0, 0], ["Ce", "4i", 0.3019, 0, 0.1393], ["Ce", "4i", 0.3029, 0, 0.6639], ["Zr", "4h", 0, 0.2446, 0.5], ["O", "4i", 0.0031, 0, 0.3122], ["O", "4i", 0.4968, 0, 0.6889], ["O", "8j", 0.1548, 0.2464, 0.0718], ["O", "8j", 0.1697, 0.2709, 0.5908]]}}, "values": {"formation_energy_eV_per_atom": -3.825, "energy_above_hull_meV_per_atom": 37, "band_gap_eV": 0.0, "states_at_fermi_level_per_eV_per_atom": 0.84, "unenhanced_sommerfeld_coefficient_mJ_per_K2_per_mol_of_atoms": 1.98, "density_g_per_cm3": 6.15, "volume_Å3_per_atom": 15.29, "magnetic_order": "ferromagnetic", "kind_of_order_is_decided_in_this_method": false, "net_moment_μB_per_formula_unit": 4.0, "dimensions_of_bonding": 3, "is_polar": false, "nearest_neighbours_Å": {"Zr–O": 2.06, "Ce–O": 2.38}, "neighbours": {"Ce1": "6 O (2 at 2.38 and 4 at 2.47 Å) [CeO₆ octahedron, angles 78 to 102°]", "Ce2 and Ce3": "7 O at 2.39 to 2.51 Å", "Zr": "6 O (2 at 2.06, 2 at 2.07 and 2 at 2.13 Å) [ZrO₆ octahedron, angles 83 to 96°]", "O1": "2 Zr at 2.06 Å (95° apart) and 1 Ce at 2.38 Å", "O2": "2 Zr at 2.13 Å (97° apart) and 2 Ce at 2.46 and 2.51 Å", "O3": "4 Ce (1 at 2.39, 1 at 2.41 and 2 at 2.47 Å)", "O4": "1 Zr at 2.07 Å and 3 Ce (1 at 2.39, 1 at 2.44 and 1 at 2.49 Å)"}, "shortest_distances_of_other_pairs_Å": {"Zr–Zr": 3.03, "Ce–Zr": 3.51, "Ce–Ce": 3.6}, "lowest_mixture_of_other_formulas": [{"formula": "Ce6ZrO12", "space_group": "R-3", "share_of_atoms": 0.5, "formation_energy_eV_per_atom": -3.847, "structure_is_from": "Alexandria"}, {"formula": "Ce2Zr2O7", "space_group": "Fd-3m", "share_of_atoms": 0.434, "formation_energy_eV_per_atom": -3.888, "structure_is_from": "the Materials Project"}, {"formula": "Ce2O3", "space_group": "Ia-3", "share_of_atoms": 0.066, "formation_energy_eV_per_atom": -3.795, "structure_is_from": "the Materials Project"}], "energy_above_that_mixture_meV_per_atom": 37}, "notes_on_the_results": {"notes": ["Through its 6 O, Ce1 shares edges with 2 Ce, and corners with 8 Ce (Ce–O–Ce 123 to 125°) and 4 Zr. Through its 7 O, Ce2 shares edges with 7 Ce and 2 Zr, and corners with 3 Ce. Through its 7 O, Ce3 shares edges with 6 Ce and 2 Zr, and corners with 3 Ce and 2 Zr. Through its 6 O, Zr shares edges with 4 Ce and 2 Zr, and corners with 4 Ce.", "The magnetic order is undecided, since the lowest states are too close to rank with confidence.", "Occupations of the f shells' natural orbitals, out of 1 for each spin, with U = 1 eV on Ce: Ce1, majority 0.91, 0.04 × 2, 0.03, 0.01 × 3 and minority 0.03 × 2, 0.02, 0.01 × 3, 0.00; Ce2, majority 0.71, 0.05, 0.03 × 2, 0.02 × 3 and minority 0.04, 0.02 × 4, 0.01 × 2; Ce3, majority 0.83, 0.04, 0.03, 0.02 × 3, 0.01 and minority 0.03, 0.02 × 3, 0.01 × 3.", "The electrons with a U may settle in several states, and this is the lowest that a search found in this cell. The orbitals with a U have less symmetry than the starting structure, and the atoms were free to follow. The moment on Ce is the spin alone, without the orbital moment, which opposes the spin and is usually larger.", "The crystal comes out as a metal with its U, which suits insulators: a U favours moments, and an order of charges or orbitals that would open a gap can be missed."]}, "run_times": {"relaxation_and_ground_state": ["The learned potential PET-MAD, first guess at the structure, which DFT may not use (19 atoms): 13 s on 4 vCPUs (Intel Xeon).", "r²SCAN+U single point, 2 runs (19 atoms, 36 k-points, spin-polarised): 14 to 36 min each on 4 vCPUs (Intel Xeon).", "r²SCAN+U single point, 21 runs (light settings): from 43 s (19 atoms, 3×3×3 k-mesh, spin-polarised) to 55 min (38 atoms, 60 k-points, spin-polarised) on 16 vCPUs (Intel Xeon), summing to 2.7 h.", "r²SCAN+U single point (38 atoms, 72 k-points, spin-polarised, light settings): 4.0 min on 32 vCPUs (Intel Xeon).", "r²SCAN+U search for the lowest filling of the orbitals, 2 runs (19 atoms, spin-polarised, light settings): 1.9 min (8 k-points) and 13 min (15 k-points) on 4 vCPUs (Intel Xeon).", "r²SCAN+U relaxation, with its SCF unconverged, 3 runs (19 atoms, spin-polarised): from 5.4 min (336 k-points) to 25 min (336 k-points, 1 step) on 16 vCPUs, summing to 42 min.", "r²SCAN+U relaxation, with its SCF unconverged (38 atoms, 168 k-points, spin-polarised): 7.2 min on 32 vCPUs (Intel Xeon).", "r²SCAN+U relaxation, 4 runs (spin-polarised): from 34 min (19 atoms, 336 k-points, 2 steps) to 2.9 h (38 atoms, 168 k-points, 6 steps) on 32 vCPUs (Intel Xeon), summing to 5.2 h.", "r²SCAN+U relaxation, 2 runs (19 atoms, spin-polarised): 19 min (336 k-points, 2 steps) and 20 min (168 k-points, 7 steps) on 16 vCPUs (Intel Xeon).", "r²SCAN+U single point with band energies, 3 runs (19 atoms, 336 k-points, spin-polarised): from 17 min (bands at 46 k-points) to 17 min (bands at 30 k-points) on 16 vCPUs (Intel Xeon), summing to 51 min.", "Together these used 256 vCPU-hours."]}}